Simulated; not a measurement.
{"formula": "Nd2(C3H2O6)3·6H2O", "space_group": "R32", "property": "second-order optical susceptibility", "method": {"name": "r²SCAN perturbation theory to third order, for the electrons at low frequency with the ions held, on the structure from r²SCAN+rVV10", "program": "Our DFT code, with our own scripts for the figures over directions", "known_error": "In our tests on 17 crystals with gaps over 1.5 eV in r²SCAN, a main entry was typically 15% from the one measured with infrared light and at worst 3 times it, in NaNO₂, and small entries were far rougher."}, "notes": ["The response has local fields but no excitons, and keeps r²SCAN's own gap, which is about 4.6 eV on its k-mesh, though a mesh can miss the band edges.", "d is half of χ⁽²⁾, in Voigt's notation with x along a and z along c. Symmetry, and Kleinman's at low frequency, gives the entries that aren't listed, and all change sign in the inverted crystal.", "A powder's d is Kurtz and Perry's root mean square over orientations, which ignores phase matching. The largest d is a size, without its sign.", "The groups that contain hydrogen are held in one orientation here. In a real crystal such groups often turn or are disordered, which can average their share of the effect away.", "The tests that give the known error had no compound of Nd.", "The remaining notes are on the crystal's structure and ground state.", "Nd is calculated as trivalent, with its 4f electrons held in the core, so their moment and levels are left out. Its PAW file is pslibrary's, regenerated with an added f projector that was set by agreement with VASP.", "The gap in r²SCAN+rVV10 is usually too narrow, but the 4f levels that are left out, above all Pr's and Tb's, can really lie inside a wide gap, and make the real one narrower still."], "structure": {"cell": {"a": 9.672, "c": 20.684}, "sites": [["Nd", "6c", 0, 0, 0.2307], ["H", "18f", 0.0261, 0.8333, 0.6457], ["H", "18f", 0.089, 0.8424, 0.873], ["H", "18f", 0.0706, 0.5682, 0.7875], ["C", "9d", 0.4637, 0, 0], ["C", "18f", 0.0215, 0.3095, 0.3929], ["O", "18f", 0.0112, 0.8289, 0.1477], ["O", "18f", 0.0362, 0.2727, 0.7608], ["O", "18f", 0.0578, 0.4912, 0.2661], ["O", "18f", 0.0561, 0.8566, 0.3191]], "relaxed_in": "r²SCAN+rVV10", "starting_structure": "a measured one from the Crystallography Open Database"}, "values": {"powder_d_pm_per_V": 0.72, "largest_d_with_pump_and_harmonic_polarised_alike_pm_per_V": 1.04, "light_polarised_for_that_d": "along a", "d_pm_per_V": {"d11": 1.04}, "refractive_indices_for_light_polarised": {"across c": 1.55, "along c": 1.518}, "miller_ratio_pm_per_V": 0.281}, "ground_state": {"method": "r²SCAN+rVV10", "program": "our DFT code", "energy_above_hull_meV_per_atom": 69, "magnetic_order_without_4f_moments": "none"}, "notes_on_the_results": {"notes": ["Miller's ratio is the powder's d over the cube of the mean linear susceptibility. The run bounds its own numerical error at 0.01 pm/V in an entry of d."]}, "run_times": {"this_property": ["Our DFT code, r²SCAN DFPT Raman tensors and χ⁽²⁾ with their ground state (53 atoms, 2×2×2 k-mesh, 4×4×4 k-mesh for the field's response in a reduced basis): 36 min on 16 vCPUs (Intel Xeon)."]}}